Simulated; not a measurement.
{"material": "amorphous Zr₀.₉Si₀.₁O₁.₂₂N₀.₅₂ on 4H-SiC", "family": "amorphous insulators on GaN and silicon carbide", "design": {"channel": "4H-SiC", "host": "Zr", "guest": "Si", "share": 0.1, "nitrogen": 0.3}, "what": "one periodic stack of amorphous Zr₀.₉Si₀.₁O₁.₂₂N₀.₅₂ and 4H-SiC(0001), with two interfaces", "formula": "Zr32C120H24N22O51Si124", "method": "Quenched from the melt with the learned potential PET-MAD, and partly relaxed in r²SCAN with the channel's inner planes held. The barriers use this stack's line-up, HSE06 edges for the channel, and dielectric-dependent PBE0 edges for the vibrating glass. The channel is two mirrored halves, whose backs are capped with hydrogen and face each other across a gap.", "check_against_measurements": {"summary": "Barriers for holes were compared with 18 photoemission values from three groups, mostly of simple oxides on GaN. A change of insulator within one group's values was 0.63 eV off, against 1.03 eV for predicting no change, but among the metal oxides alone it was hardly better than predicting no change. Barriers for electrons failed the same check (1.6 eV off, no better than no change), and oxynitrides, the interface's own dipole and the other properties are unchecked.", "properties": {"barrier for holes": {"bar": "missed, with an error in a change of 0.63 eV, where 0.5 was allowed and predicting no change gives 1.03", "least_change_taken_as_resolved": "0.65 eV"}}, "failed": {"barrier for electrons": "an error in a change of 1.63 eV, against a bar of 0.50 and 1.60 for predicting no change"}}, "known_limit": "Against 12 measured cases on GaN and SiC, ten of this method's conduction edges were within about 0.8 eV, as often high as low. MgO's was about 3 eV too low, and that of an oxide of Al and Ti 1.5 eV too high. So a change in the barrier for electrons between insulators was no better than predicting none.", "caveats": ["By our own rule, a cell is partly crystallised if its cations' strongest Bragg peak is over half a perfect crystal's. Glassy ones have 0.15 to 0.4 of it, and some lie between.", "The hybrid's gaps of these glasses can miss those of real films by about 2 eV either way. Silica's is 9.9 eV against a measured 8.9 (Afanas'ev and Stesmans, 2000), and MgO's barriers on GaN are 2.3 eV for holes and 0.1 for electrons, against a measured 1.2 and 2.8 (Supardan and colleagues, 2019)."], "quench_ps": 13.8, "partly_crystallised": false, "strongest_bragg_peak_of_the_cations": 0.343, "barriers_ev": {"electrons": -0.132, "holes": 1.055}, "r2scan_gap_at_one_k_point_ev": 2.233, "largest_force_left_ev_angstrom": 0.064, "structure_from_learned_potential": {"lattice_angstrom": [[9.228, 5.328, 0.0], [-9.228, 5.328, 0.0], [0.0, 0.0, 44.064]], "sites_fractional": [["Si", 0.0032, 0.5028, 0.6221], ["Si", 0.1725, 0.8337, 0.6208], ["Si", 0.9996, 0.0002, 0.6201], ["Si", 0.1665, 0.3322, 0.6229], ["Si", 0.3351, 0.6649, 0.6221], ["Si", 0.3313, 0.1632, 0.6208], ["Si", 0.5014, 0.4981, 0.6222], ["Si", 0.6632, 0.832, 0.6204], ["Si", 0.5006, 0.9962, 0.6228], ["Si", 0.6678, 0.3351, 0.6234], ["Si", 0.8345, 0.6711, 0.625], ["Si", 0.8357, 0.1661, 0.6248], ["C", 0.1686, 0.6664, 0.6074], ["C", 0.3362, 0.9995, 0.607], ["C", 0.1658, 0.1659, 0.6076], ["C", 0.3337, 0.4975, 0.6077], ["C", 0.4987, 0.8321, 0.607], ["C", 0.5004, 0.331, 0.6079], ["C", 0.6685, 0.6662, 0.608], ["C", 0.8337, 0.0013, 0.6075], ["C", 0.669, 0.1671, 0.6095], ["C", 0.8343, 0.5038, 0.6095], ["C", 0.002, 0.8331, 0.6087], ["C", 0.9999, 0.333, 0.6087], ["Si", 0.167, 0.6664, 0.5647], ["Si", 0.3343, 0.9999, 0.5645], ["Si", 0.1664, 0.1668, 0.5646], ["Si", 0.3333, 0.4996, 0.5651], ["Si", 0.4995, 0.8331, 0.5646], ["Si", 0.5004, 0.3329, 0.565], ["Si", 0.6672, 0.6662, 0.5651], ["Si", 0.8334, 0.001, 0.5647], ["Si", 0.6674, 0.1669, 0.5657], ["Si", 0.833, 0.501, 0.5656], ["Si", 0.9996, 0.8326, 0.565], ["Si", 0.9996, 0.333, 0.5654], ["C", 0.1667, 0.5, 0.5506], ["C", 0.3333, 0.8333, 0.5506], ["C", 0.1667, 1.0, 0.5506], ["C", 0.3333, 0.3333, 0.5506], ["C", 0.5, 0.6667, 0.5506], ["C", 0.5, 0.1667, 0.5506], ["C", 0.6667, 0.5, 0.5506], ["C", 0.8333, 0.8333, 0.5506], ["C", 0.6667, 1.0, 0.5506], ["C", 0.8333, 0.3333, 0.5506], ["C", 0.0, 0.6667, 0.5506], ["C", 0.0, 0.1667, 0.5506], ["Si", 0.1667, 0.5, 0.5076], ["Si", 0.3333, 0.8333, 0.5076], ["Si", 0.1667, 1.0, 0.5076], ["Si", 0.3333, 0.3333, 0.5076], ["Si", 0.5, 0.6667, 0.5076], ["Si", 0.5, 0.1667, 0.5076], ["Si", 0.6667, 0.5, 0.5076], ["Si", 0.8333, 0.8333, 0.5076], ["Si", 0.6667, 1.0, 0.5076], ["Si", 0.8333, 0.3333, 0.5076], ["Si", 0.0, 0.6667, 0.5076], ["Si", 0.0, 0.1667, 0.5076], ["C", 0.1667, 0.6667, 0.4933], ["C", 0.3333, 0.0, 0.4933], ["C", 0.1667, 0.1667, 0.4933], ["C", 0.3333, 0.5, 0.4933], ["C", 0.5, 0.8333, 0.4933], ["C", 0.5, 0.3333, 0.4933], ["C", 0.6667, 0.6667, 0.4933], ["C", 0.8333, 0.0, 0.4933], ["C", 0.6667, 0.1667, 0.4933], ["C", 0.8333, 0.5, 0.4933], ["C", 0.0, 0.8333, 0.4933], ["C", 0.0, 0.3333, 0.4933], ["Si", 0.1667, 0.6667, 0.4505], ["Si", 0.3333, 0.0, 0.4505], ["Si", 0.1667, 0.1667, 0.4505], ["Si", 0.3333, 0.5, 0.4505], ["Si", 0.5, 0.8333, 0.4505], ["Si", 0.5, 0.3333, 0.4505], ["Si", 0.6667, 0.6667, 0.4505], ["Si", 0.8333, 0.0, 0.4505], ["Si", 0.6667, 0.1667, 0.4505], ["Si", 0.8333, 0.5, 0.4505], ["Si", 0.0, 0.8333, 0.4505], ["Si", 0.0, 0.3333, 0.4505], ["C", 1.0, 0.5, 0.4363], ["C", 0.1667, 0.8333, 0.4363], ["C", 0.0, 0.0, 0.4363], ["C", 0.1667, 0.3333, 0.4363], ["C", 0.3333, 0.6667, 0.4363], ["C", 0.3333, 0.1667, 0.4363], ["C", 0.5, 0.5, 0.4363], ["C", 0.6667, 0.8333, 0.4363], ["C", 0.5, 1.0, 0.4363], ["C", 0.6667, 0.3333, 0.4363], ["C", 0.8333, 0.6667, 0.4363], ["C", 0.8333, 0.1667, 0.4363], ["Si", 1.0, 0.5, 0.3934], ["Si", 0.1667, 0.8333, 0.3934], ["Si", 0.0, 0.0, 0.3934], ["Si", 0.1667, 0.3333, 0.3934], ["Si", 0.3333, 0.6667, 0.3934], ["Si", 0.3333, 0.1667, 0.3934], ["Si", 0.5, 0.5, 0.3934], ["Si", 0.6667, 0.8333, 0.3934], ["Si", 0.5, 1.0, 0.3934], ["Si", 0.6667, 0.3333, 0.3934], ["Si", 0.8333, 0.6667, 0.3934], ["Si", 0.8333, 0.1667, 0.3934], ["C", 0.1667, 0.6667, 0.379], ["C", 0.3333, 0.0, 0.379], ["C", 0.1667, 0.1667, 0.379], ["C", 0.3333, 0.5, 0.379], ["C", 0.5, 0.8333, 0.379], ["C", 0.5, 0.3333, 0.379], ["C", 0.6667, 0.6667, 0.379], ["C", 0.8333, 0.0, 0.379], ["C", 0.6667, 0.1667, 0.379], ["C", 0.8333, 0.5, 0.379], ["C", 0.0, 0.8333, 0.379], ["C", 0.0, 0.3333, 0.379], ["H", 0.1667, 0.6667, 0.3548], ["H", 0.3333, 0.0, 0.3548], ["H", 0.1667, 0.1667, 0.3548], ["H", 0.3333, 0.5, 0.3548], ["H", 0.5, 0.8333, 0.3548], ["H", 0.5, 0.3333, 0.3548], ["H", 0.6667, 0.6667, 0.3548], ["H", 0.8333, 0.0, 0.3548], ["H", 0.6667, 0.1667, 0.3548], ["H", 0.8333, 0.5, 0.3548], ["H", 0.0, 0.8333, 0.3548], ["H", 0.0, 0.3333, 0.3548], ["Si", 0.0004, 0.5069, 0.9991], ["Si", 0.1703, 0.8403, 0.9994], ["Si", 0.0023, 0.0076, 0.9984], ["Si", 0.1642, 0.3408, 0.002], ["Si", 0.3357, 0.6725, 0.9993], ["Si", 0.333, 0.1781, 0.9982], ["Si", 0.4979, 0.5064, 0.0027], ["Si", 0.6711, 0.8407, 0.0012], ["Si", 0.5017, 0.0069, 0.0001], ["Si", 0.6664, 0.34, 0.9999], ["Si", 0.8367, 0.6749, 0.9989], ["Si", 0.8373, 0.1756, 0.0003], ["C", 0.1687, 0.6726, 0.0136], ["C", 0.3348, 0.0092, 0.0127], ["C", 0.1665, 0.1729, 0.0138], ["C", 0.3314, 0.5056, 0.0153], ["C", 0.5019, 0.8389, 0.0141], ["C", 0.4994, 0.3385, 0.0147], ["C", 0.6696, 0.6725, 0.0143], ["C", 0.8369, 0.0072, 0.0142], ["C", 0.6684, 0.1731, 0.0141], ["C", 0.8343, 0.5071, 0.0134], ["C", 0.0025, 0.8406, 0.0134], ["C", 0.9996, 0.3413, 0.0154], ["Si", 0.1669, 0.6674, 0.0567], ["Si", 0.3335, 0.0019, 0.0565], ["Si", 0.1665, 0.1672, 0.0569], ["Si", 0.3325, 0.5009, 0.0577], ["Si", 0.5001, 0.8342, 0.0571], ["Si", 0.4995, 0.3334, 0.0572], ["Si", 0.6678, 0.6677, 0.0573], ["Si", 0.8343, 0.0014, 0.0571], ["Si", 0.6671, 0.1678, 0.057], ["Si", 0.8337, 0.5014, 0.0567], ["Si", 0.0003, 0.8346, 0.0566], ["Si", 0.9997, 0.3348, 0.0576], ["C", 0.1667, 0.5, 0.0713], ["C", 0.3333, 0.8333, 0.0713], ["C", 0.1667, 1.0, 0.0713], ["C", 0.3333, 0.3333, 0.0713], ["C", 0.5, 0.6667, 0.0713], ["C", 0.5, 0.1667, 0.0713], ["C", 0.6667, 0.5, 0.0713], ["C", 0.8333, 0.8333, 0.0713], ["C", 0.6667, 1.0, 0.0713], ["C", 0.8333, 0.3333, 0.0713], ["C", 0.0, 0.6667, 0.0713], ["C", 0.0, 0.1667, 0.0713], ["Si", 0.1667, 0.5, 0.1143], ["Si", 0.3333, 0.8333, 0.1143], ["Si", 0.1667, 1.0, 0.1143], ["Si", 0.3333, 0.3333, 0.1143], ["Si", 0.5, 0.6667, 0.1143], ["Si", 0.5, 0.1667, 0.1143], ["Si", 0.6667, 0.5, 0.1143], ["Si", 0.8333, 0.8333, 0.1143], ["Si", 0.6667, 1.0, 0.1143], ["Si", 0.8333, 0.3333, 0.1143], ["Si", 0.0, 0.6667, 0.1143], ["Si", 0.0, 0.1667, 0.1143], ["C", 0.1667, 0.6667, 0.1286], ["C", 0.3333, 0.0, 0.1286], ["C", 0.1667, 0.1667, 0.1286], ["C", 0.3333, 0.5, 0.1286], ["C", 0.5, 0.8333, 0.1286], ["C", 0.5, 0.3333, 0.1286], ["C", 0.6667, 0.6667, 0.1286], ["C", 0.8333, 0.0, 0.1286], ["C", 0.6667, 0.1667, 0.1286], ["C", 0.8333, 0.5, 0.1286], ["C", 0.0, 0.8333, 0.1286], ["C", 0.0, 0.3333, 0.1286], ["Si", 0.1667, 0.6667, 0.1714], ["Si", 0.3333, 0.0, 0.1714], ["Si", 0.1667, 0.1667, 0.1714], ["Si", 0.3333, 0.5, 0.1714], ["Si", 0.5, 0.8333, 0.1714], ["Si", 0.5, 0.3333, 0.1714], ["Si", 0.6667, 0.6667, 0.1714], ["Si", 0.8333, 0.0, 0.1714], ["Si", 0.6667, 0.1667, 0.1714], ["Si", 0.8333, 0.5, 0.1714], ["Si", 0.0, 0.8333, 0.1714], ["Si", 0.0, 0.3333, 0.1714], ["C", 1.0, 0.5, 0.1856], ["C", 0.1667, 0.8333, 0.1856], ["C", 0.0, 0.0, 0.1856], ["C", 0.1667, 0.3333, 0.1856], ["C", 0.3333, 0.6667, 0.1856], ["C", 0.3333, 0.1667, 0.1856], ["C", 0.5, 0.5, 0.1856], ["C", 0.6667, 0.8333, 0.1856], ["C", 0.5, 1.0, 0.1856], ["C", 0.6667, 0.3333, 0.1856], ["C", 0.8333, 0.6667, 0.1856], ["C", 0.8333, 0.1667, 0.1856], ["Si", 1.0, 0.5, 0.2286], ["Si", 0.1667, 0.8333, 0.2286], ["Si", 0.0, 0.0, 0.2286], ["Si", 0.1667, 0.3333, 0.2286], ["Si", 0.3333, 0.6667, 0.2286], ["Si", 0.3333, 0.1667, 0.2286], ["Si", 0.5, 0.5, 0.2286], ["Si", 0.6667, 0.8333, 0.2286], ["Si", 0.5, 1.0, 0.2286], ["Si", 0.6667, 0.3333, 0.2286], ["Si", 0.8333, 0.6667, 0.2286], ["Si", 0.8333, 0.1667, 0.2286], ["C", 0.1667, 0.6667, 0.2429], ["C", 0.3333, 0.0, 0.2429], ["C", 0.1667, 0.1667, 0.2429], ["C", 0.3333, 0.5, 0.2429], ["C", 0.5, 0.8333, 0.2429], ["C", 0.5, 0.3333, 0.2429], ["C", 0.6667, 0.6667, 0.2429], ["C", 0.8333, 0.0, 0.2429], ["C", 0.6667, 0.1667, 0.2429], ["C", 0.8333, 0.5, 0.2429], ["C", 0.0, 0.8333, 0.2429], ["C", 0.0, 0.3333, 0.2429], ["H", 0.1667, 0.6667, 0.2672], ["H", 0.3333, 0.0, 0.2672], ["H", 0.1667, 0.1667, 0.2672], ["H", 0.3333, 0.5, 0.2672], ["H", 0.5, 0.8333, 0.2672], ["H", 0.5, 0.3333, 0.2672], ["H", 0.6667, 0.6667, 0.2672], ["H", 0.8333, 0.0, 0.2672], ["H", 0.6667, 0.1667, 0.2672], ["H", 0.8333, 0.5, 0.2672], ["H", 0.0, 0.8333, 0.2672], ["H", 0.0, 0.3333, 0.2672], ["O", 0.135, 0.0773, 0.7143], ["Zr", 0.7293, 0.9924, 0.8141], ["O", 0.0541, 0.7629, 0.816], ["O", 0.6338, 0.6001, 0.919], ["O", 0.3349, 0.9984, 0.7134], ["N", 0.6714, 0.8418, 0.6587], ["Zr", 0.015, 0.5524, 0.8127], ["O", 0.9142, 0.0357, 0.9029], ["O", 0.1866, 0.1051, 0.8944], ["N", 0.6001, 0.1911, 0.7777], ["Si", 0.7073, 0.7245, 0.8307], ["O", 0.185, 0.8373, 0.6585], ["N", 0.508, 0.4952, 0.6608], ["Zr", 0.8744, 0.1955, 0.8734], ["O", 0.4035, 0.9482, 0.8806], ["O", 0.9717, 0.8152, 0.9072], ["N", 0.8253, 0.4713, 0.7885], ["O", 0.9801, 0.857, 0.7601], ["O", 0.1458, 0.1663, 0.7805], ["Zr", 0.6567, 0.9833, 0.6903], ["Zr", 0.8578, 0.3587, 0.6863], ["O", 0.4819, 0.4087, 0.769], ["Zr", 0.1326, 0.1887, 0.9296], ["Zr", 0.03, 0.1781, 0.6932], ["Zr", 0.1208, 0.9555, 0.7963], ["N", 0.6705, 0.3426, 0.6637], ["O", 0.9795, 0.3253, 0.7844], ["Zr", 0.0337, 0.6923, 0.9337], ["O", 0.2679, 0.4726, 0.7856], ["O", 0.172, 0.8341, 0.9623], ["O", 0.5645, 0.7002, 0.7693], ["O", 0.2449, 0.6434, 0.8347], ["N", 0.837, 0.6992, 0.6669], ["Zr", 0.4576, 0.6333, 0.9296], ["N", 0.4818, 0.2479, 0.8386], ["N", 0.931, 0.095, 0.8386], ["O", 0.2531, 0.592, 0.7174], ["O", 0.6842, 0.8476, 0.9637], ["Si", 0.8161, 0.8471, 0.6739], ["O", 0.3357, 0.3789, 0.9139], ["O", 0.2247, 0.3367, 0.724], ["N", 0.1637, 0.3197, 0.662], ["O", 0.329, 0.205, 0.9608], ["Zr", 0.5476, 0.1459, 0.8697], ["Zr", 0.9395, 0.6358, 0.7492], ["O", 0.4886, 0.8647, 0.7208], ["Zr", 0.1552, 0.5061, 0.8763], ["O", 0.732, 0.6345, 0.7432], ["Zr", 0.7961, 0.8088, 0.9267], ["Zr", 0.793, 0.8623, 0.7543], ["O", 0.4785, 0.299, 0.7152], ["O", 0.8514, 0.6909, 0.9611], ["O", 0.6496, 0.1502, 0.7172], ["Zr", 0.6496, 0.5038, 0.6919], ["Zr", 0.2979, 0.2053, 0.7428], ["O", 0.4853, 0.5099, 0.966], ["Zr", 0.3355, 0.496, 0.6845], ["Si", 0.9961, 0.3492, 0.9466], ["N", 0.5729, 0.7724, 0.8315], ["Zr", 0.4705, 0.009, 0.7527], ["N", 0.0411, 0.3276, 0.9103], ["Zr", 0.3913, 0.682, 0.8017], ["Zr", 0.3018, 0.7773, 0.6935], ["O", 0.1423, 0.3421, 0.9642], ["Zr", 0.6702, 0.0375, 0.9367], ["Zr", 0.5173, 0.3741, 0.9362], ["O", 0.983, 0.9868, 0.6592], ["O", 0.8144, 0.8455, 0.8046], ["O", 0.1128, 0.6103, 0.7707], ["N", 0.8295, 0.9246, 0.7088], ["O", 0.4425, 0.8737, 0.7869], ["O", 0.7637, 0.0292, 0.7681], ["O", 0.1658, 0.0671, 0.8374], ["N", 0.3324, 0.6603, 0.6606], ["N", 0.4991, 0.9878, 0.6622], ["Zr", 0.7928, 0.288, 0.7571], ["O", 0.7107, 0.1838, 0.9037], ["O", 0.6476, 0.5595, 0.8228], ["Zr", 0.6023, 0.3661, 0.8015], ["O", 0.1024, 0.6338, 0.8983], ["O", 0.3691, 0.6312, 0.8895], ["N", 0.8529, 0.1898, 0.9611], ["O", 0.3204, 0.1452, 0.6579], ["Zr", 0.0972, 0.2709, 0.8142], ["Zr", 0.1421, 0.4461, 0.7493], ["N", 0.8205, 0.4513, 0.7238], ["N", 0.9988, 0.5008, 0.9596], ["O", 0.802, 0.7823, 0.8617], ["O", 0.0088, 0.0171, 0.9608], ["O", 0.2981, 0.0378, 0.7704], ["N", 0.9796, 0.3854, 0.8473], ["O", 0.5036, 0.5572, 0.7173], ["O", 0.96, 0.2914, 0.7216], ["O", 0.2419, 0.3711, 0.8493], ["O", 0.5112, 0.0093, 0.963], ["Si", 0.5575, 0.5643, 0.7516], ["O", 0.4953, 0.2679, 0.8982], ["Zr", 0.0945, 0.8899, 0.6929], ["Zr", 0.3382, 0.2663, 0.8672], ["Zr", 0.5023, 0.8355, 0.8715], ["N", 0.6644, 0.0601, 0.8505], ["N", 0.0922, 0.7363, 0.716], ["O", 0.3492, 0.6709, 0.9623], ["O", 0.6504, 0.3436, 0.9631], ["Zr", 0.9984, 0.9627, 0.8684], ["Zr", 0.4789, 0.1561, 0.6835], ["N", 0.8424, 0.1649, 0.6652], ["O", 0.0022, 0.5074, 0.6593], ["N", 0.6135, 0.8476, 0.9101]]}, "structure_after_r2scan": {"lattice_angstrom": [[9.228, 5.328, 0.0], [-9.228, 5.328, 0.0], [0.0, 0.0, 44.064]], "sites_fractional": [["Si", 0.9989, 0.4979, 0.6223], ["Si", 0.1673, 0.8309, 0.6218], ["Si", 0.9956, 0.9961, 0.6196], ["Si", 0.1623, 0.3275, 0.6223], ["Si", 0.3309, 0.6609, 0.622], ["Si", 0.3296, 0.1614, 0.6204], ["Si", 0.499, 0.4954, 0.6217], ["Si", 0.6593, 0.8283, 0.619], ["Si", 0.4961, 0.9916, 0.6222], ["Si", 0.6635, 0.3308, 0.6233], ["Si", 0.8311, 0.6666, 0.6244], ["Si", 0.8319, 0.1616, 0.6243], ["C", 0.1646, 0.6639, 0.6079], ["C", 0.3316, 0.9957, 0.6071], ["C", 0.1629, 0.162, 0.6073], ["C", 0.3308, 0.4944, 0.6077], ["C", 0.4943, 0.828, 0.6063], ["C", 0.4981, 0.3289, 0.6074], ["C", 0.666, 0.663, 0.6074], ["C", 0.8308, 0.9978, 0.6068], ["C", 0.6652, 0.1634, 0.6093], ["C", 0.8311, 0.4996, 0.6094], ["C", 0.9987, 0.8297, 0.6085], ["C", 0.9968, 0.33, 0.6084], ["Si", 0.1665, 0.6662, 0.565], ["Si", 0.3333, 0.9989, 0.5647], ["Si", 0.1659, 0.1661, 0.5645], ["Si", 0.3328, 0.4989, 0.565], ["Si", 0.4985, 0.8324, 0.5643], ["Si", 0.5001, 0.3326, 0.5648], ["Si", 0.6669, 0.6655, 0.5648], ["Si", 0.833, 0.0006, 0.5645], ["Si", 0.6666, 0.1662, 0.5657], ["Si", 0.8325, 0.5003, 0.5656], ["Si", 0.9993, 0.8319, 0.5649], ["Si", 0.9991, 0.3325, 0.5653], ["C", 0.1667, 0.5, 0.5506], ["C", 0.3333, 0.8333, 0.5506], ["C", 0.1667, 1.0, 0.5506], ["C", 0.3333, 0.3333, 0.5506], ["C", 0.5, 0.6667, 0.5506], ["C", 0.5, 0.1667, 0.5506], ["C", 0.6667, 0.5, 0.5506], ["C", 0.8333, 0.8333, 0.5506], ["C", 0.6667, 1.0, 0.5506], ["C", 0.8333, 0.3333, 0.5506], ["C", 0.0, 0.6667, 0.5506], ["C", 0.0, 0.1667, 0.5506], ["Si", 0.1667, 0.5, 0.5076], ["Si", 0.3333, 0.8333, 0.5076], ["Si", 0.1667, 1.0, 0.5076], ["Si", 0.3333, 0.3333, 0.5076], ["Si", 0.5, 0.6667, 0.5076], ["Si", 0.5, 0.1667, 0.5076], ["Si", 0.6667, 0.5, 0.5076], ["Si", 0.8333, 0.8333, 0.5076], ["Si", 0.6667, 1.0, 0.5076], ["Si", 0.8333, 0.3333, 0.5076], ["Si", 0.0, 0.6667, 0.5076], ["Si", 0.0, 0.1667, 0.5076], ["C", 0.1667, 0.6667, 0.4933], ["C", 0.3333, 0.0, 0.4933], ["C", 0.1667, 0.1667, 0.4933], ["C", 0.3333, 0.5, 0.4933], ["C", 0.5, 0.8333, 0.4933], ["C", 0.5, 0.3333, 0.4933], ["C", 0.6667, 0.6667, 0.4933], ["C", 0.8333, 0.0, 0.4933], ["C", 0.6667, 0.1667, 0.4933], ["C", 0.8333, 0.5, 0.4933], ["C", 0.0, 0.8333, 0.4933], ["C", 0.0, 0.3333, 0.4933], ["Si", 0.1667, 0.6667, 0.4505], ["Si", 0.3333, 0.0, 0.4505], ["Si", 0.1667, 0.1667, 0.4505], ["Si", 0.3333, 0.5, 0.4505], ["Si", 0.5, 0.8333, 0.4505], ["Si", 0.5, 0.3333, 0.4505], ["Si", 0.6667, 0.6667, 0.4505], ["Si", 0.8333, 0.0, 0.4505], ["Si", 0.6667, 0.1667, 0.4505], ["Si", 0.8333, 0.5, 0.4505], ["Si", 0.0, 0.8333, 0.4505], ["Si", 0.0, 0.3333, 0.4505], ["C", 1.0, 0.5, 0.4363], ["C", 0.1667, 0.8333, 0.4363], ["C", 0.0, 0.0, 0.4363], ["C", 0.1667, 0.3333, 0.4363], ["C", 0.3333, 0.6667, 0.4363], ["C", 0.3333, 0.1667, 0.4363], ["C", 0.5, 0.5, 0.4363], ["C", 0.6667, 0.8333, 0.4363], ["C", 0.5, 1.0, 0.4363], ["C", 0.6667, 0.3333, 0.4363], ["C", 0.8333, 0.6667, 0.4363], ["C", 0.8333, 0.1667, 0.4363], ["Si", 1.0, 0.5, 0.3934], ["Si", 0.1667, 0.8333, 0.3934], ["Si", 0.0, 0.0, 0.3934], ["Si", 0.1667, 0.3333, 0.3934], ["Si", 0.3333, 0.6667, 0.3934], ["Si", 0.3333, 0.1667, 0.3934], ["Si", 0.5, 0.5, 0.3934], ["Si", 0.6667, 0.8333, 0.3934], ["Si", 0.5, 1.0, 0.3934], ["Si", 0.6667, 0.3333, 0.3934], ["Si", 0.8333, 0.6667, 0.3934], ["Si", 0.8333, 0.1667, 0.3934], ["C", 0.1667, 0.6667, 0.379], ["C", 0.3333, 0.0, 0.379], ["C", 0.1667, 0.1667, 0.379], ["C", 0.3333, 0.5, 0.379], ["C", 0.5, 0.8333, 0.379], ["C", 0.5, 0.3333, 0.379], ["C", 0.6667, 0.6667, 0.379], ["C", 0.8333, 0.0, 0.379], ["C", 0.6667, 0.1667, 0.379], ["C", 0.8333, 0.5, 0.379], ["C", 0.0, 0.8333, 0.379], ["C", 0.0, 0.3333, 0.379], ["H", 0.1667, 0.6667, 0.3548], ["H", 0.3333, 0.0, 0.3548], ["H", 0.1667, 0.1667, 0.3548], ["H", 0.3333, 0.5, 0.3548], ["H", 0.5, 0.8333, 0.3548], ["H", 0.5, 0.3333, 0.3548], ["H", 0.6667, 0.6667, 0.3548], ["H", 0.8333, 0.0, 0.3548], ["H", 0.6667, 0.1667, 0.3548], ["H", 0.8333, 0.5, 0.3548], ["H", 0.0, 0.8333, 0.3548], ["H", 0.0, 0.3333, 0.3548], ["Si", 0.0016, 0.5021, 0.9993], ["Si", 0.1707, 0.8361, 0.9993], ["Si", 0.0032, 0.0036, 0.9987], ["Si", 0.1656, 0.3365, 0.0019], ["Si", 0.337, 0.6695, 0.9991], ["Si", 0.3338, 0.174, 0.9982], ["Si", 0.4991, 0.5037, 0.0029], ["Si", 0.6714, 0.8375, 0.0015], ["Si", 0.5025, 0.0038, 0.0001], ["Si", 0.6684, 0.3366, 0.0006], ["Si", 0.838, 0.6711, 0.9995], ["Si", 0.8376, 0.1716, 0.0003], ["C", 0.1697, 0.6693, 0.0135], ["C", 0.3353, 0.0057, 0.0126], ["C", 0.1676, 0.1696, 0.0138], ["C", 0.3321, 0.5025, 0.0152], ["C", 0.5024, 0.8362, 0.0141], ["C", 0.5005, 0.3357, 0.0146], ["C", 0.6704, 0.6698, 0.0144], ["C", 0.8376, 0.004, 0.0143], ["C", 0.669, 0.1698, 0.0143], ["C", 0.8358, 0.5039, 0.0138], ["C", 0.0037, 0.8376, 0.0136], ["C", 0.001, 0.3374, 0.0153], ["Si", 0.1671, 0.6668, 0.0566], ["Si", 0.3335, 0.0013, 0.0564], ["Si", 0.1667, 0.1666, 0.0569], ["Si", 0.3324, 0.5004, 0.0576], ["Si", 0.5001, 0.8336, 0.057], ["Si", 0.4995, 0.3329, 0.0573], ["Si", 0.6679, 0.6673, 0.0574], ["Si", 0.8344, 0.0009, 0.0571], ["Si", 0.6671, 0.1671, 0.0571], ["Si", 0.834, 0.5008, 0.0569], ["Si", 0.0006, 0.8341, 0.0567], ["Si", 0.9998, 0.3341, 0.0576], ["C", 0.1667, 0.5, 0.0713], ["C", 0.3333, 0.8333, 0.0713], ["C", 0.1667, 1.0, 0.0713], ["C", 0.3333, 0.3333, 0.0713], ["C", 0.5, 0.6667, 0.0713], ["C", 0.5, 0.1667, 0.0713], ["C", 0.6667, 0.5, 0.0713], ["C", 0.8333, 0.8333, 0.0713], ["C", 0.6667, 1.0, 0.0713], ["C", 0.8333, 0.3333, 0.0713], ["C", 0.0, 0.6667, 0.0713], ["C", 0.0, 0.1667, 0.0713], ["Si", 0.1667, 0.5, 0.1143], ["Si", 0.3333, 0.8333, 0.1143], ["Si", 0.1667, 1.0, 0.1143], ["Si", 0.3333, 0.3333, 0.1143], ["Si", 0.5, 0.6667, 0.1143], ["Si", 0.5, 0.1667, 0.1143], ["Si", 0.6667, 0.5, 0.1143], ["Si", 0.8333, 0.8333, 0.1143], ["Si", 0.6667, 1.0, 0.1143], ["Si", 0.8333, 0.3333, 0.1143], ["Si", 0.0, 0.6667, 0.1143], ["Si", 0.0, 0.1667, 0.1143], ["C", 0.1667, 0.6667, 0.1286], ["C", 0.3333, 0.0, 0.1286], ["C", 0.1667, 0.1667, 0.1286], ["C", 0.3333, 0.5, 0.1286], ["C", 0.5, 0.8333, 0.1286], ["C", 0.5, 0.3333, 0.1286], ["C", 0.6667, 0.6667, 0.1286], ["C", 0.8333, 0.0, 0.1286], ["C", 0.6667, 0.1667, 0.1286], ["C", 0.8333, 0.5, 0.1286], ["C", 0.0, 0.8333, 0.1286], ["C", 0.0, 0.3333, 0.1286], ["Si", 0.1667, 0.6667, 0.1714], ["Si", 0.3333, 0.0, 0.1714], ["Si", 0.1667, 0.1667, 0.1714], ["Si", 0.3333, 0.5, 0.1714], ["Si", 0.5, 0.8333, 0.1714], ["Si", 0.5, 0.3333, 0.1714], ["Si", 0.6667, 0.6667, 0.1714], ["Si", 0.8333, 0.0, 0.1714], ["Si", 0.6667, 0.1667, 0.1714], ["Si", 0.8333, 0.5, 0.1714], ["Si", 0.0, 0.8333, 0.1714], ["Si", 0.0, 0.3333, 0.1714], ["C", 1.0, 0.5, 0.1856], ["C", 0.1667, 0.8333, 0.1856], ["C", 0.0, 0.0, 0.1856], ["C", 0.1667, 0.3333, 0.1856], ["C", 0.3333, 0.6667, 0.1856], ["C", 0.3333, 0.1667, 0.1856], ["C", 0.5, 0.5, 0.1856], ["C", 0.6667, 0.8333, 0.1856], ["C", 0.5, 1.0, 0.1856], ["C", 0.6667, 0.3333, 0.1856], ["C", 0.8333, 0.6667, 0.1856], ["C", 0.8333, 0.1667, 0.1856], ["Si", 1.0, 0.5, 0.2286], ["Si", 0.1667, 0.8333, 0.2286], ["Si", 0.0, 0.0, 0.2286], ["Si", 0.1667, 0.3333, 0.2286], ["Si", 0.3333, 0.6667, 0.2286], ["Si", 0.3333, 0.1667, 0.2286], ["Si", 0.5, 0.5, 0.2286], ["Si", 0.6667, 0.8333, 0.2286], ["Si", 0.5, 1.0, 0.2286], ["Si", 0.6667, 0.3333, 0.2286], ["Si", 0.8333, 0.6667, 0.2286], ["Si", 0.8333, 0.1667, 0.2286], ["C", 0.1667, 0.6667, 0.2429], ["C", 0.3333, 0.0, 0.2429], ["C", 0.1667, 0.1667, 0.2429], ["C", 0.3333, 0.5, 0.2429], ["C", 0.5, 0.8333, 0.2429], ["C", 0.5, 0.3333, 0.2429], ["C", 0.6667, 0.6667, 0.2429], ["C", 0.8333, 0.0, 0.2429], ["C", 0.6667, 0.1667, 0.2429], ["C", 0.8333, 0.5, 0.2429], ["C", 0.0, 0.8333, 0.2429], ["C", 0.0, 0.3333, 0.2429], ["H", 0.1667, 0.6667, 0.2672], ["H", 0.3333, 0.0, 0.2672], ["H", 0.1667, 0.1667, 0.2672], ["H", 0.3333, 0.5, 0.2672], ["H", 0.5, 0.8333, 0.2672], ["H", 0.5, 0.3333, 0.2672], ["H", 0.6667, 0.6667, 0.2672], ["H", 0.8333, 0.0, 0.2672], ["H", 0.6667, 0.1667, 0.2672], ["H", 0.8333, 0.5, 0.2672], ["H", 0.0, 0.8333, 0.2672], ["H", 0.0, 0.3333, 0.2672], ["O", 0.1222, 0.0573, 0.7125], ["Zr", 0.7455, 0.9857, 0.8144], ["O", 0.0132, 0.7064, 0.7986], ["O", 0.6399, 0.5968, 0.92], ["O", 0.3271, 0.9923, 0.7143], ["N", 0.6614, 0.8328, 0.6572], ["Zr", 0.9942, 0.502, 0.8095], ["O", 0.919, 0.0252, 0.9047], ["O", 0.1949, 0.1165, 0.8906], ["N", 0.5713, 0.1653, 0.7744], ["Si", 0.7078, 0.7072, 0.8279], ["O", 0.1703, 0.8322, 0.6599], ["N", 0.5063, 0.4931, 0.6604], ["Zr", 0.8805, 0.1774, 0.8745], ["O", 0.4137, 0.9394, 0.8819], ["O", 0.9726, 0.8054, 0.9079], ["N", 0.7989, 0.4232, 0.79], ["O", 0.9594, 0.8385, 0.7514], ["O", 0.1354, 0.1435, 0.7815], ["Zr", 0.6447, 0.9708, 0.689], ["Zr", 0.8473, 0.3449, 0.6865], ["O", 0.4589, 0.3804, 0.7687], ["Zr", 0.1343, 0.178, 0.9293], ["Zr", 0.024, 0.1642, 0.6918], ["Zr", 0.0844, 0.9185, 0.793], ["N", 0.6639, 0.3352, 0.6636], ["O", 0.9651, 0.2939, 0.7853], ["Zr", 0.0326, 0.6799, 0.9346], ["O", 0.2531, 0.4521, 0.7866], ["O", 0.1715, 0.8268, 0.9622], ["O", 0.5457, 0.6736, 0.7693], ["O", 0.2326, 0.6248, 0.8346], ["N", 0.8317, 0.6928, 0.6667], ["Zr", 0.4612, 0.6268, 0.9299], ["N", 0.4725, 0.2322, 0.8402], ["N", 0.9423, 0.0764, 0.8395], ["O", 0.2414, 0.5698, 0.7167], ["O", 0.6842, 0.8437, 0.964], ["Si", 0.8045, 0.8376, 0.6723], ["O", 0.349, 0.3801, 0.9146], ["O", 0.2184, 0.3136, 0.7223], ["N", 0.157, 0.3105, 0.6613], ["O", 0.3313, 0.1988, 0.9606], ["Zr", 0.5509, 0.136, 0.87], ["Zr", 0.9329, 0.6198, 0.7513], ["O", 0.4749, 0.8486, 0.7197], ["Zr", 0.1543, 0.5, 0.8756], ["O", 0.714, 0.6058, 0.7442], ["Zr", 0.8025, 0.8068, 0.9284], ["Zr", 0.7677, 0.8358, 0.7517], ["O", 0.4719, 0.2884, 0.7145], ["O", 0.8537, 0.6836, 0.9618], ["O", 0.6449, 0.1393, 0.7146], ["Zr", 0.6395, 0.4913, 0.6918], ["Zr", 0.2895, 0.1757, 0.741], ["O", 0.4885, 0.506, 0.9662], ["Zr", 0.3283, 0.4836, 0.6838], ["Si", 0.9981, 0.3407, 0.9467], ["N", 0.5823, 0.7673, 0.8308], ["Zr", 0.4425, 0.9751, 0.7535], ["N", 0.046, 0.318, 0.9106], ["Zr", 0.3861, 0.6593, 0.8032], ["Zr", 0.2851, 0.7589, 0.6934], ["O", 0.1436, 0.3328, 0.964], ["Zr", 0.671, 0.0299, 0.9371], ["Zr", 0.5261, 0.3709, 0.9377], ["O", 0.973, 0.9788, 0.6584], ["O", 0.8163, 0.8271, 0.8011], ["O", 0.0817, 0.5584, 0.7666], ["N", 0.815, 0.9094, 0.7073], ["O", 0.4001, 0.8293, 0.7857], ["O", 0.7414, 0.0031, 0.7681], ["O", 0.134, 0.9586, 0.8364], ["N", 0.3242, 0.6505, 0.6605], ["N", 0.4904, 0.9777, 0.6614], ["Zr", 0.7744, 0.2621, 0.7562], ["O", 0.7167, 0.1722, 0.9034], ["O", 0.632, 0.5404, 0.8196], ["Zr", 0.581, 0.3357, 0.8008], ["O", 0.0906, 0.617, 0.8979], ["O", 0.3695, 0.6242, 0.8895], ["N", 0.853, 0.1829, 0.9611], ["O", 0.3266, 0.1503, 0.6572], ["Zr", 0.1014, 0.2603, 0.8139], ["Zr", 0.1323, 0.4163, 0.7476], ["N", 0.8107, 0.43, 0.7252], ["N", 0.0014, 0.4928, 0.9598], ["O", 0.8102, 0.7591, 0.8579], ["O", 0.0098, 0.0093, 0.9609], ["O", 0.2692, 0.003, 0.7693], ["N", 0.9821, 0.3614, 0.8471], ["O", 0.4921, 0.5413, 0.7173], ["O", 0.9487, 0.2676, 0.7217], ["O", 0.2506, 0.3637, 0.8483], ["O", 0.5128, 0.0057, 0.963], ["Si", 0.5391, 0.5369, 0.7518], ["O", 0.5227, 0.2771, 0.899], ["Zr", 0.0582, 0.8562, 0.6953], ["Zr", 0.3647, 0.2906, 0.8709], ["Zr", 0.5109, 0.8267, 0.8714], ["N", 0.6707, 0.0535, 0.8495], ["N", 0.0838, 0.7138, 0.7167], ["O", 0.3517, 0.6665, 0.9621], ["O", 0.6582, 0.3391, 0.9636], ["Zr", 0.0016, 0.9379, 0.8685], ["Zr", 0.4719, 0.1432, 0.6836], ["N", 0.8353, 0.1555, 0.6644], ["O", 0.9919, 0.4955, 0.6595], ["N", 0.6208, 0.84, 0.9098]]}, "definitions": "The barrier for holes is the channel's valence edge less the insulator's, and that for electrons is the insulator's conduction edge less the channel's. By our own rule, the glass's valence edge passes over one filled level for every 20 anions, which in oxides usually puts it 0.2 to 0.7 eV under the highest, and with nitrogen can put it further. Its conduction edge passes over up to as many empty levels that are spread over fewer than ten atoms.", "run_times": ["r²SCAN and HSE06 on the channel's crystal (8 atoms): 8 s on 16 vCPUs (Intel Xeon).", "melt, quench and vibrations of the glass with PET-MAD, 6 runs (104 atoms): 946 to 2,155 s each on 4 vCPUs (AMD EPYC, Intel Xeon).", "r²SCAN relaxation of the glass in the DFT code, 6 runs (104 atoms): 159 to 1,494 s each on 16 vCPUs (AMD EPYC, Intel Xeon).", "levels of the glass in the DFT code, once with HSE06 and twice with dielectric-dependent PBE0, 6 runs (104 atoms): 212 to 431 s each on 16 vCPUs (AMD EPYC).", "melt and quench of the insulator on the channel with PET-MAD, 10 runs (277 atoms): 911 to 1,389 s each on 16 vCPUs (AMD EPYC, Intel Xeon).", "r²SCAN relaxation of the stack in the DFT code, 10 runs (373 atoms): 162 to 456 s each on 16 vCPUs (AMD EPYC, Intel Xeon)."]}